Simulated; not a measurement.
{"step": "SiH(CH3)3* → SiH(CH3)2* + CH3*", "face": "Co(0001)", "about": "Part of a network of reactions for the thermal atomic layer deposition of Co on itself. The slab was cut from the crystal at rev-vdW-DF2's lattice (a = 2.478, c = 4.003 Å), and is 6.0 Å thick, with its lowest 50% of atoms held. It's a magnet in rev-vdW-DF2, with up to 1.7 μB on an atom, and the learned potentials that proposed its structures take no spin. In rev-vdW-DF2's tests of this slab with Cl, CO and an adatom, a finer k-mesh than the energies' moved an energy of adsorption by up to 0.02 eV (1.2%), a wider cell (where the site was the same) by 0.01 eV (0.7%), and more held layers by 0.02 eV (0.9%), where the percentages are of those energies' mean size. r²SCAN+rVV10 makes the clean slab a stronger magnet than rev-vdW-DF2 does (1.80 μB an atom against 1.67), and can stand apart on it: counted from CH₄ and H₂, it puts a C atom 0.67 eV higher, against at most 0.13 on the pure metals without spin.", "method": "Plane-wave PAW DFT in our DFT code. rev-vdW-DF2 made the structures and vibrations, from starts that learned potentials proposed, and r²SCAN+rVV10, optB88-vdW and RPBE are single points on those structures. optB88-vdW is close kin to rev-vdW-DF2, so their agreement shows little, and RPBE has no dispersion, so it binds large fragments too weakly. A star marks what is adsorbed. Each fragment is alone in its cell on a clean face, where a film that grows is crowded and rough. Energies are electronic, with no zero-point energy unless they say so. The slab is Co64, with its lowest 32 atoms held, in a cell of 0.85 nm² by 25 Å, with a dipole correction. Its k-mesh is 2×2 shifted for structures and 3×3 shifted for energies, which are extrapolated from a Gaussian smearing of 0.2 eV. Each energy had a search for lower electronic states. rev-vdW-DF2's also tested for a magnet, and the other methods have spin only where it found one. Wavenumbers are with the slab held still, so by the reduced mass the stretch of a bond to one of its atoms is too low, by up to about half where that atom is much the lighter. Reactants and products are each at their lowest found, and apart, from runs that aren't among those timed here. For a metal complex that any cycle doses, a whole silane, H2, O2, O3 and N2O, that is only among the forms in which it lands from the gas. Free molecules and solids were relaxed in rev-vdW-DF2 too, in cells and meshes of their own, and each method has one cutoff for them and the slab. Atoms count as bonded within 1.22 times the sum of their covalent radii plus 0.1 Å, and hollows of different stacking aren't told apart.", "search": "The learned potential PET-MAD began 36 scans and 80 guesses with the bonds half made, and refined the lowest, which it also tried at 24 other places. Another learned potential climbed from 32 copies of the lowest tops. DFT tried 2 of the lowest paths, and a lower one may exist. Moves between sites and conformers are taken to be faster than the step. One calculator jumped between all these structures, which is the likely cause of any warning on its trajectory's energy.", "known_errors": ["Against 15 barriers of small molecules on Ru, Rh, Ir and NiAl, derived from measurements (three are those of functionals that match molecular beams, one of them RPBE), the mean absolute error was 0.41 eV (46% of the mean size) in rev-vdW-DF2, 0.50 (55%) in r²SCAN+rVV10, 0.35 (39%) in optB88-vdW and 0.16 (18%) in RPBE. On average rev-vdW-DF2 put the 7 from the gas 0.56 eV (77%) too low, the 5 splittings on the surface 0.29 eV (31%) too low and the 3 recombinations 0.28 eV (22%) too high. In rev-vdW-DF2, 29 differences between them of over 0.2 eV (0.87 on average) were 58% off, and 86% had the right sign. So rev-vdW-DF2 missed our pass mark (0.2 eV and 25%, with differences under 50% off and 85% right in sign). RPBE met it. Trends between faces are barely tested. No measured case had a halogen, a precursor or a large ligand, or was on Mo or a silicide.", "A random 162 steps were searched again on PET-MAD alone, about three times as hard and from another seed. In rev-vdW-DF2 its top was over 0.1 eV lower (about 14% of a typical barrier) in 24, and that much higher in 11. Only 10 of the lower ones were converged saddles that lead to the products, and those were at most 0.5 eV lower.", "As a test of the program alone, VASP made r²SCAN+rVV10 single points on the same structures for 1099 steps of smaller fragments without spin. Its barriers differed from our DFT code's by a mean 0.004 eV (0.6% of their mean size), and by at most 0.03."], "outcome": "The top is a saddle that was converged on DFT's forces, with a negative curvature along its mode. DFT relaxations from its two sides gave the structures before and after it. Those could stop at 0.05 eV/Å, so either may be a shelf and no true minimum.", "top_above_the_reactants_eV": {"rev-vdW-DF2": 1.27, "r²SCAN+rVV10": 1.17, "optB88-vdW": 1.47, "RPBE": 2.08, "range": "0.91 eV, 61% of their mean size (0.30 eV without RPBE)"}, "top_above_the_free_molecule_eV": {"rev-vdW-DF2": 0.88, "r²SCAN+rVV10": 0.71, "optB88-vdW": 0.96, "RPBE": 2.32, "range": "1.61 eV, 132% of their mean size (0.25 eV without RPBE)", "signs": "agree"}, "reaction_energy_eV": {"rev-vdW-DF2": -1.09, "r²SCAN+rVV10": -1.17, "optB88-vdW": -0.81, "RPBE": -0.32, "range": "0.85 eV, 100% of their mean size (0.36 eV without RPBE)", "signs": "agree"}, "rates": {"about": "By transition-state theory, at kT/h over the highest in free energy of the top and the two sides, with no tunnelling, diffusion or count of equivalent paths. Where two fragments meet, a constant is per site, and is to be multiplied by both coverages. The adsorbate's atoms vibrate harmonically on a rigid slab, with imaginary modes and those under 50 cm⁻¹ raised to that, which understates the entropy of what is loosely bound.", "°C": [200, 300, 400], "forward": {"rev-vdW-DF2_zero_point_change_to_the_top_eV": -0.09, "rev-vdW-DF2_prefactor_over_the_top_at_300_°C_per_s": "6.1e+10", "log10_rate_constant_per_s": {"rev-vdW-DF2": [-1.7, 0.5, 2.0], "r²SCAN+rVV10": [-0.6, 1.3, 2.7], "optB88-vdW": [-3.9, -1.3, 0.5], "RPBE": [-10.4, -6.7, -4.1], "range": [9.8, 8.0, 6.8], "range_without_RPBE": [3.3, 2.6, 2.2]}}, "backward": {"rev-vdW-DF2_zero_point_change_to_the_top_eV": 0.01, "rev-vdW-DF2_prefactor_over_the_top_at_300_°C_per_s": "4.6e+12", "log10_rate_constant_per_s": {"rev-vdW-DF2": [-12.4, -8.1, -5.0], "r²SCAN+rVV10": [-12.2, -7.9, -4.9], "optB88-vdW": [-11.6, -7.4, -4.4], "RPBE": [-12.9, -8.5, -5.4], "range": [1.3, 1.1, 1.0], "range_without_RPBE": [0.8, 0.7, 0.6]}}, "from_the_gas": {"about": "Of an ideal gas that is trapped at every collision, and then either leaves or takes this step, on 15 sites a nm².", "collisions_per_site_and_s_at_10_Pa": [9400.0, 8500.0, 7900.0], "log10_chance_per_collision": {"rev-vdW-DF2": [-13.0, -11.4, -10.2], "r²SCAN+rVV10": [-11.2, -9.9, -9.0], "optB88-vdW": [-13.9, -12.1, -10.9], "RPBE": [-28.4, -24.1, -21.1], "range": [17.2, 14.2, 12.1], "range_without_RPBE": [2.7, 2.2, 1.9]}}}, "in_rev-vdW-DF2": {"apart": {"SiH(CH3)3*": "no bond to the slab", "CH3*": "C to 3 Co", "SiH(CH3)2*": "Si to 2 Co; H to 1 Co"}, "along_the_path": {"before": {"eV_against_the_top_on_the_structures_mesh": -1.24, "parting_Si5–C7_Å": 1.88, "bonded": "no bond to the slab"}, "top": {"eV_against_the_top_on_the_structures_mesh": 0.0, "parting_Si5–C7_Å": 2.11, "bonded": "Si to 1 Co; C to 1 Co"}, "after": {"eV_against_the_top_on_the_structures_mesh": -2.31, "parting_Si5–C7_Å": 4.76, "bonded": "Si to 2 Co; H to 1 Co; C to 3 Co"}}, "at_the_top": {"bonds_to_the_slab_Å": {"Si5–Co(s)": [2.45], "C7–Co(s)": [2.16]}, "own_bonds_Å": {"C1–Si5": 1.9, "Si5–H6": 1.52, "Si5–C7": 2.11, "C7–H8": 1.16, "Si5–C11": 1.9}, "bader_charge_e": -0.16, "bader_charges_e": {"C1": -0.72, "Si5": 2.36, "C7": -0.58, "C11": -0.72}, "work_function_eV": {"clean": 5.21, "with_it": 4.37}, "d_band_centre_of_the_bonded_atoms_when_clean_eV": -1.39, "moment_of_the_cell_μB": {"clean": 106.89, "with_it": 106.03}, "largest_move_of_a_slab_atom_Å": 0.26, "wavenumbers_cm-1": "256i 57 73 79 82 144 170 208 230 235 292 328 432 560 616 642 663 691 741 750 774 910 964 1182 1242 1254 1312 1326 1328 1349 1382 1385 1962 2165 2648 2659 2929 2931 2943 3007 3008 3009", "structure_Å": "C1 0.00 0.00 2.67; H2 -0.72 0.16 3.49; H3 0.98 0.39 2.97; H4 -0.36 0.67 1.84; Si5 0.09 -1.89 2.46; H6 0.50 -2.14 3.90; C7 1.91 -2.92 2.17; H8 2.71 -3.37 1.45; H9 1.63 -3.79 2.78; H10 2.51 -2.23 2.78; C11 -1.60 -2.74 2.65; H12 -1.45 -3.78 2.97; H13 -2.36 -2.76 1.83; H14 -2.10 -2.18 3.47; Co(s) 1.03 -2.43 0.26"}}, "notes": ["SiH(CH3)3* is taken as it lands from the gas, with no full bond from its Si to the slab. A form with one may be much lower, and may be the one in which it lands on another face.", "In RPBE the reactant lies above the free molecule at this structure, so that method's rates here mean little."], "doubts": ["Some of these results are doubtful; see the notes after them."], "notes_on_the_results": {"doubts": ["On PET-MAD the molecule broke as it landed in 44 of 112 tries, so it probably also has a faster way to split than this one."]}, "run_times": ["a search for a fragment's poses with the learned potential PET-MAD (78 atoms): 651 s on 16 vCPUs (AMD EPYC).", "a search for a step's saddles with the learned potential PET-MAD (78 atoms): 3,583 s on 16 vCPUs (AMD EPYC).", "rev-vdW-DF2 search for a saddle and its ends in our DFT code, with the learned potential PET-MAD choosing the steps, 2 runs (78 atoms): 1,340 to 2,755 s each on 16 vCPUs (Intel Xeon).", "rev-vdW-DF2 relaxation of a slab in our DFT code (64 atoms): 82 s on 16 vCPUs (Intel Xeon).", "rev-vdW-DF2 single point on a slab in our DFT code, with a search for lower electronic states, 3 runs (64 to 78 atoms): 125 to 431 s each on 16 vCPUs (AMD EPYC, Intel Xeon).", "r²SCAN+rVV10 single point on a slab in our DFT code, with a search for lower electronic states, 2 runs (64 to 78 atoms): 301 to 334 s each on 16 vCPUs (AMD EPYC).", "optB88-vdW single point on a slab in our DFT code, with a search for lower electronic states, 2 runs (64 to 78 atoms): 136 to 338 s each on 16 vCPUs (AMD EPYC).", "RPBE single point on a slab in our DFT code, with a search for lower electronic states, 2 runs (64 to 78 atoms): 103 to 228 s each on 16 vCPUs (AMD EPYC).", "searches for saddles and their ends with a learned potential, and not DFT (78 atoms): 23 s on one shared H100.", "rev-vdW-DF2 force constants of an adsorbate by finite differences in our DFT code, 3 runs (78 atoms): 545 to 2,006 s each on 16 vCPUs (AMD EPYC, Intel Xeon)."]}